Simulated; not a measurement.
{"material": "amorphous Zn₇₀Sn₂₁W₉ oxide", "family": "amorphous oxide semiconductors", "design": {"base": "Zn", "second": "W", "second_percent": 9, "third": "Sn", "third_percent": 21, "fourth": null, "fourth_percent": 0}, "nominal_atomic_percent": {"O": 58.16, "Sn": 8.79, "W": 3.77, "Zn": 29.29}, "method": "One cell of this glass, which learned potentials quenched from the melt and DFT then relaxed. One cell's values scatter about the glass's. Springs kept the hot anions from pairing. So fast a quench leaves more disorder than a real glass has, and the composition may really crystallise or unmix. VASP then calculated the cells in r²SCAN+rVV10 at one k-point, without spin. A cell counts as relaxed if no force is over 0.15 eV/Å. A learned potential proposes how the ions follow a strain or a field, and directions in which it slides are pinned. That can leave one cell's modulus a fifth too high. The moduli are Voigt's averages, an upper bound. Neighbours are counted within 1.32 times the cation's usual distance to its three nearest anions, and their means are over the cations. The mean bond length averages each kind of bond's median. The formation energy is from the elements' crystals and molecules, whose runs had their own cutoff and k-meshes, with no correction. The electrons' responses are plain r²SCAN's. ε∞ is from our DFT code, by perturbation theory on a 3×3×3 mesh, with the cells as VASP had relaxed them. The ions' part of κ is VASP's, with Born charges from a finite field at one k-point. The spectrum is VASP's, of independent electrons on a 3×3×3 mesh, with the empty bands raised by HSE06's shift. Tauc's line is fitted where α is 30,000 to 200,000 per cm, and no gap is given where it ends well below the cells' lowest transitions. The index is at 633 nm, from our DFT code's ε∞, with that spectrum's dispersion.", "check_against_measurements": {"summary": "Against measurements on dense films and bulk glasses of oxides and oxynitrides, this method's mean error, and its root-mean-square error in a change, were: density 1% low and 5% (45 cases); Young's modulus 18% low and 21% (29 cases); index 1% high and 3% (34 cases); dielectric constant κ 3% low and 37% (76 cases); Tauc gap 13% low and 23% (31 cases, and 1 with no value). Over amorphous materials of all sorts, they were 1% high and 2% for 50 bond lengths, and 1% high and 13% for 53 coordination numbers. No formation energy or thermal conductivity was compared. Those cases had ε∞ from VASP's finite field at one k-point, so the index and κ with our DFT code's ε∞ haven't been compared with measurements.", "properties": {"density": {"bar": "met", "least_change_taken_as_resolved": "12%"}, "Young's modulus": {"bar": "missed, with an error in a change of 21% (23% among films), against a bar of 11% and 64% for predicting no change", "least_change_taken_as_resolved": "26%"}, "refractive index": {"bar": "missed, with an error in a change of 4.1% among films, against a bar of 3.5% and 19% for predicting no change", "least_change_taken_as_resolved": "7%"}, "dielectric constant κ": {"bar": "missed, with an error in a change of 37% (45% among films), against a bar of 15% and 90% for predicting no change", "least_change_taken_as_resolved": "57%"}, "mean bond length": {"bar": "missed, with an error in a change of 2.7% among films, against a bar of 2% and 22% for predicting no change", "least_change_taken_as_resolved": "4%"}, "mean coordination number": {"bar": "missed, with an error in a change of 13% (15% among films), against a bar of 10% and 69% for predicting no change", "least_change_taken_as_resolved": "17%"}}}, "atoms_in_the_cell": {"O": 60, "Sn": 9, "W": 4, "Zn": 30}, "density_g_per_cm3": 6.127, "youngs_modulus_gpa": 81.808, "mean_coordination": 4.721, "mean_bond_length_angstrom": 1.991, "formation_energy_ev_per_atom": -1.713, "static_dielectric_constant": 14.538, "refractive_index": 2.078, "bulk_modulus_gpa": 77.084, "shear_modulus_gpa": 30.915, "electronic_dielectric_constant": 4.12, "hse06_gap_between_levels_at_gamma_ev": 2.895, "failures": [], "structure_from_the_learned_potential": {"cubic_cell_side_angstrom": 10.881, "positions_angstrom": {"O": [[6.832, 8.432, 6.668], [2.378, 5.193, 8.37], [5.468, 10.532, 8.759], [2.285, 9.454, 0.721], [6.282, 2.173, 3.716], [10.593, 9.437, 2.882], [0.864, 0.653, 5.499], [5.973, 0.518, 1.134], [0.273, 3.114, 4.268], [7.94, 9.471, 0.271], [7.036, 1.68, 9.194], [10.783, 10.082, 10.458], [9.789, 4.151, 6.51], [4.87, 3.407, 1.538], [8.976, 9.584, 5.421], [8.831, 1.3, 1.995], [9.103, 1.822, 4.851], [8.84, 7.404, 8.794], [7.434, 5.521, 6.284], [2.109, 5.95, 5.282], [9.815, 7.358, 0.986], [1.595, 0.322, 8.344], [4.494, 7.632, 5.629], [10.842, 9.309, 7.703], [1.629, 7.254, 2.151], [3.283, 0.957, 10.797], [10.075, 1.686, 10.192], [4.197, 2.016, 7.922], [9.751, 1.552, 7.394], [10.363, 6.613, 3.705], [1.002, 1.312, 2.099], [7.411, 7.122, 3.667], [4.447, 5.276, 6.677], [2.286, 4.082, 0.217], [10.306, 3.72, 1.5], [6.556, 6.201, 0.771], [8.56, 10.236, 8.39], [5.829, 6.531, 8.865], [2.996, 8.146, 8.079], [3.852, 9.33, 2.949], [1.257, 2.896, 6.84], [4.928, 8.652, 0.109], [3.522, 10.382, 6.283], [1.456, 8.737, 5.321], [6.883, 10.292, 3.583], [6.522, 2.981, 6.791], [8.238, 4.356, 3.736], [0.058, 4.554, 9.796], [5.329, 4.727, 4.072], [7.563, 3.593, 0.56], [9.72, 6.93, 6.279], [8.293, 4.553, 9.17], [3.188, 6.457, 10.835], [6.395, 0.401, 6.413], [4.312, 6.558, 2.499], [3.6, 1.113, 3.102], [0.837, 7.093, 9.874], [3.227, 2.666, 5.17], [2.643, 4.041, 2.942], [4.975, 3.893, 9.678]], "Sn": [[9.369, 3.491, 10.56], [4.392, 2.968, 3.517], [3.46, 8.034, 1.446], [8.911, 8.626, 7.197], [6.578, 4.939, 10.134], [1.863, 9.553, 7.141], [9.403, 2.896, 3.123], [5.917, 6.621, 6.807], [10.326, 0.229, 8.752]], "W": [[5.998, 1.591, 7.75], [1.599, 5.503, 9.939], [10.808, 7.721, 2.389], [10.508, 2.597, 6.14]], "Zn": [[7.419, 8.742, 4.542], [5.154, 10.814, 2.895], [7.703, 10.554, 1.832], [3.947, 6.112, 4.401], [10.691, 10.103, 4.79], [1.317, 3.225, 1.719], [10.005, 8.243, 10.085], [6.593, 2.312, 1.608], [3.954, 2.706, 10.808], [6.855, 7.981, 0.363], [6.857, 3.902, 5.079], [1.923, 4.117, 4.842], [8.973, 5.644, 7.7], [4.254, 7.542, 9.483], [4.805, 10.632, 10.623], [1.792, 1.403, 3.995], [2.946, 6.565, 6.928], [7.438, 0.846, 4.783], [8.643, 6.062, 4.712], [2.608, 0.233, 1.687], [3.399, 9.041, 4.738], [4.103, 3.998, 7.97], [5.269, 9.668, 6.989], [3.657, 5.023, 1.468], [6.321, 5.903, 2.714], [2.715, 1.465, 6.67], [1.948, 10.5, 10.094], [10.414, 0.577, 1.01], [0.521, 6.988, 5.437], [7.243, 10.543, 9.706]]}}, "structure_relaxed_by_dft": {"cubic_cell_side_angstrom": 10.86, "positions_angstrom": {"O": [[6.824, 8.418, 6.654], [2.364, 5.186, 8.315], [5.463, 10.53, 8.746], [2.277, 9.423, 0.693], [6.272, 2.161, 3.733], [10.534, 9.356, 2.858], [0.817, 0.662, 5.484], [5.962, 0.514, 1.147], [0.286, 3.115, 4.275], [7.951, 9.438, 0.308], [7.036, 1.668, 9.253], [10.757, 10.054, 10.443], [9.8, 4.165, 6.509], [4.871, 3.401, 1.539], [8.918, 9.616, 5.409], [8.815, 1.279, 2.021], [9.083, 1.84, 4.864], [8.818, 7.387, 8.77], [7.424, 5.503, 6.25], [2.115, 5.975, 5.257], [9.747, 7.258, 0.958], [1.583, 0.337, 8.328], [4.508, 7.66, 5.608], [10.809, 9.304, 7.677], [1.605, 7.215, 2.082], [3.263, 0.963, 10.801], [10.071, 1.683, 10.188], [4.203, 2.013, 7.912], [9.712, 1.558, 7.396], [10.356, 6.521, 3.687], [0.995, 1.279, 2.108], [7.429, 7.118, 3.594], [4.437, 5.28, 6.651], [2.29, 4.079, 0.204], [10.289, 3.71, 1.502], [6.539, 6.17, 0.774], [8.531, 10.224, 8.386], [5.823, 6.522, 8.847], [3.0, 8.166, 8.045], [3.809, 9.333, 2.914], [1.266, 2.853, 6.872], [4.935, 8.644, 0.113], [3.503, 10.388, 6.247], [1.441, 8.741, 5.292], [6.837, 10.254, 3.604], [6.558, 2.986, 6.83], [8.197, 4.351, 3.701], [0.061, 4.544, 9.775], [5.332, 4.725, 4.068], [7.558, 3.589, 0.566], [9.687, 6.946, 6.243], [8.283, 4.546, 9.146], [3.195, 6.44, 10.785], [6.381, 0.409, 6.429], [4.304, 6.556, 2.491], [3.579, 1.12, 3.122], [0.836, 7.09, 9.84], [3.215, 2.712, 5.175], [2.64, 4.025, 2.918], [4.986, 3.86, 9.628]], "Sn": [[9.357, 3.486, 10.536], [4.386, 2.969, 3.52], [3.453, 8.01, 1.42], [8.885, 8.627, 7.182], [6.568, 4.92, 10.112], [1.845, 9.563, 7.11], [9.388, 2.893, 3.125], [5.917, 6.606, 6.797], [10.298, 0.236, 8.746]], "W": [[6.013, 1.593, 7.786], [1.606, 5.5, 9.903], [10.753, 7.639, 2.354], [10.503, 2.59, 6.145]], "Zn": [[7.374, 8.694, 4.546], [5.134, 10.808, 2.914], [7.678, 10.517, 1.866], [3.969, 6.134, 4.389], [10.638, 10.085, 4.748], [1.323, 3.193, 1.687], [9.984, 8.213, 10.07], [6.594, 2.305, 1.617], [3.948, 2.708, 10.783], [6.852, 7.954, 0.395], [6.853, 3.853, 5.083], [1.909, 4.159, 4.793], [8.973, 5.636, 7.674], [4.256, 7.559, 9.449], [4.795, 10.631, 10.605], [1.775, 1.426, 3.998], [2.941, 6.577, 6.912], [7.463, 0.794, 4.816], [8.625, 6.046, 4.688], [2.609, 0.196, 1.711], [3.374, 9.044, 4.706], [4.065, 3.989, 7.936], [5.244, 9.654, 6.973], [3.658, 5.02, 1.461], [6.35, 5.827, 2.706], [2.751, 1.471, 6.651], [1.951, 10.503, 10.07], [10.383, 0.539, 1.025], [0.513, 6.993, 5.412], [7.237, 10.51, 9.733]]}}, "run_times": ["r²SCAN response to a field in our DFT code, 4 runs (97 to 103 atoms): 32 to 37 s each on one H100."]}